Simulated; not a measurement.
{"formula": "Be2NpI8", "space_group": "C2/m", "property": "orbital make-up of the electronic states", "method": {"name": "r²SCAN+rVV10, with Löwdin's projections of the states", "program": "our DFT code", "known_error": "In our tests on 61 crystals, our DFT code and VASP agreed within 0.05 eV on a centre and 1 point on a share nine times in ten, but another choice of orbitals often changes a share by 10 to 60% of itself, and typically moves a centre by 0.1 eV, or by 0.3 for an early metal's d and 0.7 for a metal's p."}, "notes": ["Our DFT code projects the states on free atoms' orbitals, made orthogonal by Löwdin's method, and our own script averages over energy, so counts and shares are approximate.", "A shell's centre is the mean energy of the middle 80% of its filled states, over all its element's atoms, and its marks are the means around their 10% and 90% points. Its count includes its share of the bonds, so a formally empty shell has one too.", "Energies are from the valence-band top, and states are counted down to −12 eV, or −17 for Np 6d and I 5p. A shell may have gaps between its marks, so its centre is a mean and needn't be a level. Weight in a distant band can pull a mark far out, and the centre too.", "In reality the 5f states of Np are much changed by spin–orbit coupling and by correlation, which are left out, so their figures are only a rough guide.", "The shares of the highest filled and the lowest empty state are means over any states that are degenerate with them. Those within 0.3 eV can differ, since a flatter band nearby can outweigh that state.", "The rest of the states lies in shells that aren't named, such as most elements' outer s, or in no orbital, as between the atoms. Most metals' empty p shells aren't projected on, so their neighbours' counts and shares take in part of that weight.", "The d shell of Np is wide enough to take in part of the neighbours' states, so its weight in the filled states can be too high.", "These states are calculated without spin–orbit coupling, which would split I 5p.", "The remaining notes are on the crystal's structure and ground state.", "A partly filled 5f shell has several states in r²SCAN, and a calculation can end in one that is up to 0.1 eV per atom above the lowest, with another gap and another ranking of the magnetic orders.", "The ground state's moments on neptunium are the spins alone, without the orbital moments that spin–orbit coupling brings. The real moments on neptunium, and their order, may be quite different, or they may vanish.", "r²SCAN puts the filled 5f levels of neptunium too high and the empty ones too low, so the real gap may be much wider than r²SCAN's, as it was by 1.5 to 2 eV in our tests of three dioxides.", "r²SCAN+rVV10 can choose the wrong magnetic order, or give one to a crystal that really has none."], "caution": "The crystal's structure or ground state is in some doubt; see the notes after the results.", "values": {"filled_shells": {"Np 6d": {"electrons_per_atom": 2.2, "centre_eV": null, "lower_mark_eV": null, "upper_mark_eV": -1.2}, "Np 5f": {"electrons_per_atom": 4.0, "centre_eV": -1.21, "lower_mark_eV": -2.0, "upper_mark_eV": -0.6}, "I 5p": {"electrons_per_atom": 5.1, "centre_eV": -1.79, "lower_mark_eV": -3.6, "upper_mark_eV": -0.3}}, "shares_within_0.3_eV_of_the_valence_band_top_percent": {"I 5p": 94, "Np 5f": 3, "Np 6d": 1, "the rest": 2}, "shares_within_0.3_eV_of_the_conduction_band_bottom_percent": {"Np 5f": 78, "I 5p": 21, "the rest": 2}, "shares_of_the_highest_filled_state_percent": {"I 5p": 98, "Np 5f": 1, "the rest": 1}, "shares_of_the_lowest_empty_state_percent": {"Np 5f": 85, "I 5p": 12, "the rest": 3}}, "structure": {"cell": {"a": 14.25, "b": 8.663, "c": 6.777, "beta": 92.74}, "sites": [["Be", "4i", 0.1797, 0, 0.6341], ["Np", "2a", 0, 0, 0], ["I", "4i", 0.1744, 0, 0.2689], ["I", "4i", 0.3359, 0, 0.7398], ["I", "8j", 0.092, 0.2297, 0.7421]], "relaxed_in": "r²SCAN+rVV10", "starting_structure": "a calculated one from the Alexandria database"}, "ground_state": {"method": "r²SCAN+rVV10", "program": "our DFT code", "energy_above_hull_meV_per_atom": 61, "magnetic_order": "antiferromagnetic"}, "notes_on_the_results": {"notes": ["Part of Np 6d lies far down, among the s bands, which pull its lower mark down to −12.3 eV, and can pull its centre too, which comes out at −3.68 eV, so neither is given as a value.", "The remaining notes are on the crystal's structure and ground state.", "The crystal's relaxation moved far from the starting structure.", "The ground state's band edges weren't searched for again with spin–orbit coupling, so its gap with that may be too wide."]}, "run_times": {"this_property": ["Our DFT code, r²SCAN+rVV10 single point with density of states (22 atoms, 60 k-points, 224-point k-mesh for the density of states, spin-polarised): 18 min on 32 vCPUs (Intel Xeon)."]}}